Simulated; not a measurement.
{"step": "Al(N(CH3)2)I2* → AlI2* + N(CH3)2*", "face": "η₂-CuAl(001)", "about": "Part of a network of reactions for the thermal atomic layer deposition of CuAl on itself. The slab was cut from the crystal at rev-vdW-DF2's lattice (a = 12.064, b = 4.085, c = 6.914 Å), and is 11.3 Å thick, with its lowest 70% of atoms held and Al and Cu outermost. That cell is monoclinic, with β = 124.9°. In rev-vdW-DF2 it had the lowest surface energy of 43 endings of 6 low-index faces that aren't polar, each in its smallest cell, at chemical potentials midway between those of the film's equilibria with its two neighbouring solids. In rev-vdW-DF2's tests of this slab with Cl, CO and an adatom, a finer k-mesh than the energies' moved an energy of adsorption by up to 0.02 eV (1.6%), a wider cell (where the site was the same) by 0.01 eV (1.1%), and more held layers by 0.05 eV (3.6%), where the percentages are of those energies' mean size. The film is taken to be this form of the crystal, though it may grow in another, or be amorphous.", "method": "Plane-wave PAW DFT in our DFT code. rev-vdW-DF2 made the structures and vibrations, from starts that learned potentials proposed, and r²SCAN+rVV10, optB88-vdW and RPBE are single points on those structures. optB88-vdW is close kin to rev-vdW-DF2, so their agreement shows little, and RPBE has no dispersion, so it binds large fragments too weakly. A star marks what is adsorbed. Each fragment is alone in its cell on a clean face, where a film that grows is crowded and rough. Energies are electronic, with no zero-point energy unless they say so. The slab is Al60Cu55, with its lowest 80 atoms held, in a cell of 1.23 nm² by 27.5 Å, with a dipole correction. Its k-mesh is 2×2 shifted for structures and 3×3 shifted for energies, which are extrapolated from a Gaussian smearing of 0.2 eV. Each energy had a search for lower electronic states. rev-vdW-DF2's also tested for a magnet, and the other methods have spin only where it found one. Wavenumbers are with the slab held still, so by the reduced mass the stretch of a bond to one of its atoms is too low, by up to about half where that atom is much the lighter. Reactants and products are each at their lowest found, and apart, from runs that aren't among those timed here. Free molecules and solids were relaxed in rev-vdW-DF2 too, in cells and meshes of their own, and each method has one cutoff for them and the slab. Atoms count as bonded within 1.22 times the sum of their covalent radii plus 0.1 Å, and hollows of different stacking aren't told apart.", "search": "The learned potential PET-MAD began 18 scans and 40 guesses with the bonds half made, and refined the lowest, which it also tried at 24 other places. Another learned potential climbed from 32 copies of the lowest tops. DFT tried 3 of the lowest paths, and a lower one may exist. Moves between sites and conformers are taken to be faster than the step. One calculator jumped between all these structures, which is the likely cause of any warning on its trajectory's energy.", "known_errors": ["Against 15 barriers of small molecules on Ru, Rh, Ir and NiAl, derived from measurements (three are those of functionals that match molecular beams, one of them RPBE), the mean absolute error was 0.41 eV (46% of the mean size) in rev-vdW-DF2, 0.50 (55%) in r²SCAN+rVV10, 0.35 (39%) in optB88-vdW and 0.16 (18%) in RPBE. On average rev-vdW-DF2 put the 7 from the gas 0.56 eV (77%) too low, the 5 splittings on the surface 0.29 eV (31%) too low and the 3 recombinations 0.28 eV (22%) too high. In rev-vdW-DF2, 29 differences between them of over 0.2 eV (0.87 on average) were 58% off, and 86% had the right sign. So rev-vdW-DF2 missed our pass mark (0.2 eV and 25%, with differences under 50% off and 85% right in sign). RPBE met it. Trends between faces are barely tested. No measured case had a halogen, a precursor or a large ligand, or was on Mo or a silicide.", "In all 26 whole reactions that were checked against tabulated enthalpies (of metal halides, carbonyls and RuO₄), all four methods put the way from the gaseous precursor to the film too far uphill, by a mean 1.6 to 1.9 eV a molecule (47% to 57% of the mean size). Their spread doesn't show this error, and how it's shared among the steps is unknown.", "A random 162 steps were searched again on PET-MAD alone, about three times as hard and from another seed. In rev-vdW-DF2 its top was over 0.1 eV lower (about 14% of a typical barrier) in 24, and that much higher in 11. Only 10 of the lower ones were converged saddles that lead to the products, and those were at most 0.5 eV lower.", "As a test of the program alone, VASP made r²SCAN+rVV10 single points on the same structures for 1099 steps of smaller fragments without spin. Its barriers differed from our DFT code's by a mean 0.004 eV (0.6% of their mean size), and by at most 0.03."], "outcome": "The top is a saddle that was converged on DFT's forces, with a negative curvature along its mode. DFT relaxations from its two sides gave the structures before and after it. Those could stop at 0.05 eV/Å, so either may be a shelf and no true minimum.", "top_above_the_reactants_eV": {"rev-vdW-DF2": 0.94, "r²SCAN+rVV10": 1.17, "optB88-vdW": 0.9, "RPBE": 0.87, "range": "0.30 eV, 31% of their mean size (0.27 eV without RPBE)"}, "top_above_the_free_molecule_eV": {"rev-vdW-DF2": -1.87, "r²SCAN+rVV10": -1.81, "optB88-vdW": -2.01, "RPBE": -0.61, "range": "1.40 eV, 89% of their mean size (0.20 eV without RPBE)", "signs": "agree"}, "reaction_energy_eV": {"rev-vdW-DF2": 0.45, "r²SCAN+rVV10": 0.64, "optB88-vdW": 0.47, "RPBE": 0.45, "range": "0.19 eV, 38% of their mean size (0.19 eV without RPBE)", "signs": "agree"}, "rates": {"about": "By transition-state theory, at kT/h over the highest in free energy of the top and the two sides, with no tunnelling, diffusion or count of equivalent paths. Where two fragments meet, a constant is per site, and is to be multiplied by both coverages. The adsorbate's atoms vibrate harmonically on a rigid slab, with imaginary modes and those under 50 cm⁻¹ raised to that, which understates the entropy of what is loosely bound.", "°C": [200, 300, 400], "forward": {"rev-vdW-DF2_zero_point_change_to_the_top_eV": -0.08, "rev-vdW-DF2_prefactor_over_the_top_at_300_°C_per_s": "3.1e+13", "log10_rate_constant_per_s": {"rev-vdW-DF2": [4.3, 6.0, 7.1], "r²SCAN+rVV10": [1.8, 3.9, 5.4], "optB88-vdW": [4.7, 6.3, 7.4], "RPBE": [5.0, 6.5, 7.6], "range": [3.2, 2.6, 2.2], "range_without_RPBE": [2.9, 2.4, 2.0]}}, "backward": {"rev-vdW-DF2_zero_point_change_to_the_top_eV": -0.04, "rev-vdW-DF2_prefactor_over_the_top_at_300_°C_per_s": "1.1e+13", "log10_rate_constant_per_s": {"rev-vdW-DF2": [8.3, 9.2, 9.8], "r²SCAN+rVV10": [7.8, 8.8, 9.4], "optB88-vdW": [8.9, 9.6, 10.2], "RPBE": [9.0, 9.7, 10.2], "range": [1.2, 0.9, 0.8], "range_without_RPBE": [1.1, 0.8, 0.8]}}, "from_the_gas": {"about": "Of an ideal gas that is trapped at every collision, and then either leaves or takes this step, on 15 sites a nm².", "collisions_per_site_and_s_at_10_Pa": [4500.0, 4100.0, 3800.0], "log10_chance_per_collision": {"rev-vdW-DF2": [0.0, 0.0, 0.0], "r²SCAN+rVV10": [0.0, 0.0, 0.0], "optB88-vdW": [0.0, 0.0, 0.0], "RPBE": [0.0, -0.3, -0.7], "range": [0.0, 0.3, 0.7], "range_without_RPBE": [0.0, 0.0, 0.0]}}}, "in_rev-vdW-DF2": {"apart": {"Al(N(CH3)2)I2*": "Al to 2 Al and 1 Cu; N to 1 Al; I to 1 Al", "AlI2*": "Al to 3 Al and 2 Cu; I to 1 Al (×2)", "N(CH3)2*": "N to 2 Al"}, "along_the_path": {"before": {"eV_against_the_top_on_the_structures_mesh": -0.98, "parting_Al1–N6_Å": 1.99, "bonded": "Al to 2 Al and 1 Cu; N to 1 Al; I to 1 Al"}, "top": {"eV_against_the_top_on_the_structures_mesh": 0.0, "parting_Al1–N6_Å": 3.8, "bonded": "Al to 1 Al and 1 Cu; N to 1 Al; I to 1 Al"}, "after": {"eV_against_the_top_on_the_structures_mesh": 0.0, "parting_Al1–N6_Å": 3.92, "bonded": "Al to 1 Al and 1 Cu; N to 1 Al; I to 1 Al"}}, "at_the_top": {"bonds_to_the_slab_Å": {"Al1–Cu(s)": [2.35], "Al1–Al(s)": [2.79], "N6–Al(s)": [1.85], "I12–Al(s)": [2.83]}, "own_bonds_Å": {"C2–N6": 1.44, "N6–C7": 1.45, "Al1–I11": 2.53, "Al1–I12": 2.71}, "bader_charge_e": -0.86, "bader_charges_e": {"Al1": 1.36, "C2": 0.33, "N6": -1.36, "C7": 0.34, "I11": -0.7, "I12": -0.73}, "work_function_eV": {"clean": 4.09, "with_it": 4.53}, "d_band_centre_of_the_bonded_atoms_when_clean_eV": -3.45, "largest_move_of_a_slab_atom_Å": 0.39, "wavenumbers_cm-1": "20 22 25 45 51 71 74 80 98 128 196 220 245 248 287 296 369 512 946 1042 1053 1092 1151 1223 1369 1392 1395 1408 1427 1440 2642 2667 2905 2910 2974 2988", "structure_Å": "Al1 0.00 0.00 2.12; C2 2.95 2.62 2.48; H3 1.92 2.73 2.11; H4 2.91 2.67 3.58; H5 3.54 3.51 2.14; N6 3.54 1.38 2.02; C7 4.84 1.17 2.62; H8 5.24 0.18 2.35; H9 4.79 1.24 3.72; H10 5.59 1.94 2.29; I11 -0.45 1.33 4.22; I12 0.90 -2.48 2.75; Al(s) -1.85 0.16 0.04; Cu(s) 0.67 0.42 -0.09; Al(s) 3.11 0.64 0.39; Al(s) 1.65 -1.87 0.08"}}, "notes": ["No barrier was sought between the gas and its adsorbed state."], "doubts": ["Some of these results are doubtful; see the notes after them."], "notes_on_the_results": {"doubts": ["On a rigid slab the saddle has no imaginary mode, so its lowest one is left out of the rates."]}, "run_times": ["a search for a fragment's poses with the learned potential PET-MAD (127 atoms): 1,086 s on 16 vCPUs (Intel Xeon).", "a search for a step's saddles with the learned potential PET-MAD (127 atoms): 1,225 s on 16 vCPUs (Intel Xeon).", "rev-vdW-DF2 search for a saddle and its ends in our DFT code, with the learned potential PET-MAD choosing the steps, 2 runs (127 atoms): 785 to 1,195 s each on 16 vCPUs (AMD EPYC, Intel Xeon).", "rev-vdW-DF2 relaxation of a slab in our DFT code (115 atoms): 109 s on 16 vCPUs (Intel Xeon).", "rev-vdW-DF2 single point on a slab in our DFT code, with a search for lower electronic states, 3 runs (115 to 127 atoms): 61 to 849 s each on 16 vCPUs (Intel Xeon).", "r²SCAN+rVV10 single point on a slab in our DFT code, with a search for lower electronic states, 2 runs (115 to 127 atoms): 171 to 538 s each on 16 vCPUs (AMD EPYC, Intel Xeon).", "optB88-vdW single point on a slab in our DFT code, with a search for lower electronic states, 2 runs (115 to 127 atoms): 181 to 266 s each on 16 vCPUs (Intel Xeon).", "RPBE single point on a slab in our DFT code, with a search for lower electronic states, 2 runs (115 to 127 atoms): 43 to 53 s each on 16 vCPUs (AMD EPYC).", "searches for saddles and their ends with a learned potential, and not DFT (127 atoms): 25 s on one shared H100.", "rev-vdW-DF2 force constants of an adsorbate by finite differences in our DFT code, 2 runs (127 atoms): 1,001 to 1,560 s each on 16 vCPUs (Intel Xeon)."]}